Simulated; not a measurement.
{"film": "hydrogenated amorphous silicon nitride (SiN:H) with 20% H", "gas": "H₂", "method": "Plane-wave PAW DFT in VASP 6.6.1, at Γ, in fixed periodic cells with one neutral molecule or atom of the gas. The learned potential PET-MAD-S 1.6, with D3, proposed the sites and paths, and chose the optimiser's steps. Any structure here was then relaxed on r²SCAN+rVV10's own forces, with a cutoff of 400 eV and VASP's standard PAW datasets for most non-metals. Those settings also gave the vibrations, and leave multiple bonds such as N₂'s about 1% too long. Energies are single points at those structures, with more accurate datasets and a cutoff of 600 eV, in r²SCAN+rVV10, rev-vdW-DF2, PBE0-D3(BJ) and r²SCAN. The last lacks long-range dispersion, and any of them may prefer another site or path than the first's. Spin is assumed to be absent. Energies have no zero-point or thermal term, unless they say so.", "cells": "The film is modelled by 5 periodic cells, with no surface, which were chosen from 12 for a low energy and a wide gap. Each was built from chosen groups, with no dangling bond, by Wooten, Winer and Weaire's bond switching on our own rough springs, at a chosen 2.5 g/cm³, so its chemistry is assumed, and a deposited film has more defects. The learned potential PET-MAD-S 1.6 then relaxed each, with or without a brief anneal, and kept whichever of 40 or more local disturbances lowered it, and r²SCAN+rVV10 relaxed it to zero stress. Relaxing them left one twofold N, in the fourth. This case tried 5 of them, with their atoms relaxed again in VASP.", "check_against_measurements": "This case has no verdict of its own. r²SCAN+rVV10's medians, with zero-point energy, were compared with measurements by marks that were set beforehand. Plain, melt-quenched amorphous SiO₂ passes, against silica glass. For He, Ne, H₂, O₂, Ar and N₂ the barriers to diffusion are off by 0.11 eV (14%) on average, and the permeabilities, at 200 to 1,000 °C, by a factor of 5. With Kr too, the permeabilities' activation energies are off by 0.16 eV (19%). Ar's barriers are too high, and O₂'s and N₂'s too low. SiO₂ of ordinary density that was built by bond switching is too open: its permeabilities are about 30 times too high, and their activation energies just miss their mark of 25%. A looser set of four barriers to diffusion, whose real films may differ from these cells, is off by 44%, and misses its mark of 35%. He's in amorphous ZrSiO₄ is within 1%, and water's is too low by under 10% in SiO₂ and by about a quarter in porous SiCOH, but H₂'s in hydrogenated carbon is six times too high. Against membranes that probably have pores or defects, with no mark, the activation energies of He and H₂ in SiC:H are six to eight times too high, and in the most methylated SiCOH, He's is about 20% too high and CO₂'s a third of the measured one. So a deposited film may pass a gas far more easily than these cells do.", "known_errors": "These are of the barrier to permeation in r²SCAN+rVV10, with percentages of the values' mean size. A case's cells scatter by 0.42 eV (37%) on average, as a standard deviation, so a median of five is itself rough. In cells of 22 films, nearly all of light elements, eight k-points or single points in a second code (our DFT code) each moved it by under 0.01 eV (under 1%) on average. Relaxing at the final settings moved it by 0.02 eV (1%), mostly through one cell that fell by a fifth. In the learned potential, eight copies of the cell with one molecule lowered it by 0.04 eV (3%) on average, and by up to 0.12 eV, in the 20 that converged. A harder search from another seed gave the same value, to 0.03 eV, in 24 of 28 cells, a lower one in two, a higher one in one, and no path in one. ", "film_alone": {"atoms_in_a_cell": {"Si": 44, "N": 62, "H": 26}, "density_g_per_cm3": 2.52, "median_gap_at_Γ_eV": {"r²SCAN+rVV10": 4.0, "rev-vdW-DF2": 3.49, "PBE0-D3(BJ)": 5.73, "r²SCAN": 4.16}}, "definitions": "A cell's path is the lowest that was found on which the gas can go on without end, in any one direction, through the periodic film. A window is a narrow place between two voids, and a top is a maximum of the energy along a path. The barrier to permeation is the highest top's energy minus the free gas's, and is negative where the whole path lies below that. The barrier to diffusion is that top's energy minus the cell's lowest site's, for a gas that has come to equilibrium among the sites. The gas has to stay whole, with no new covalent bond, though it may bind to a metal's ion, and H₂O, NH₃, HF and H₂ to any cation. Nothing here includes pinholes, cracks, grain boundaries, pores wider than a cell or transport after a reaction, any of which can carry far more in a real film. The potential searched the windows, dropping any hop in which the gas reacts, and it alone shows that a path joins up. DFT converged those of its tops that could be the highest, and their rivals, and then relaxed to both sides of the highest. A ring is a loop of the film's bonds at that top. The gas is followed in straight lines from the top to the minima on both sides, and may cross the smallest ring well before or after the top, which counts only if that ring is still whole. A larger ring is also named if one was found around the gas at the top. A top's lowest vibration is taken for the one along the path, and is left out. The gas's vibrations are harmonic, with the film held. One whose force constant is negative or under 0.05 eV/Å² is listed as soft, and is raised to that wherever it's used. The film's strain energy is that of its atoms as they stand, with the gas taken away, minus the relaxed film's. Two of the film's atoms count as bonded up to 0.33 Å beyond their covalent radii's sum, but not a metal to a metal, Si or Ge, nor two cations that only share an edge. A bond is listed as broken or made only if their distance also changes by more than 0.5 Å.", "cells_with_a_value": 5, "median_barrier_to_permeation_eV": {"r²SCAN+rVV10": 0.92, "rev-vdW-DF2": 0.94, "PBE0-D3(BJ)": 0.79, "r²SCAN": 1.02}, "methods_with_dispersion_agree_on_that": {"on_the_sign": true, "spread_eV": 0.15, "as_a_percent_of_r²SCAN+rVV10's": 16}, "median_barrier_to_diffusion_eV": {"r²SCAN+rVV10": 0.9, "rev-vdW-DF2": 0.9, "PBE0-D3(BJ)": 0.84, "r²SCAN": 0.9}, "r²SCAN+rVV10's_medians_with_the_gas's_zero-point_energy_eV": {"permeation": 1.08, "diffusion": 0.96}, "rough_permeability": {"about": "By transition-state theory at each cell's highest top alone: (kT/h) × (q_top/q_gas) × exp(−E/kT) × L²/(3V) ÷ RT. E is the barrier to permeation with no zero-point energy, L the path's repeat and V the cell's volume. q_top is the partition function of the gas's vibrations there, less the lowest, and q_gas the free ideal gas's in a unit volume, both from the bottoms of their wells. Every method takes r²SCAN+rVV10's vibrations. For a dilute gas, the flux through a film is this times the difference in pressure, divided by the thickness. It leaves out other paths and tops, tunnelling, the film's own motion and any change in the film on heating. It's therefore uncertain by a power of ten at best, and by many where the barrier is high, the film is cold or the cells differ.", "median_log10_of_mol_per_m_s_Pa": {"25 °C": {"r²SCAN+rVV10": -30.9, "rev-vdW-DF2": -31.3, "PBE0-D3(BJ)": -28.9, "r²SCAN": -32.7}, "200 °C": {"r²SCAN+rVV10": -24.5, "rev-vdW-DF2": -24.8, "PBE0-D3(BJ)": -23.2, "r²SCAN": -25.6}, "400 °C": {"r²SCAN+rVV10": -21.2, "rev-vdW-DF2": -21.4, "PBE0-D3(BJ)": -20.3, "r²SCAN": -22.0}}, "r²SCAN+rVV10's_in_each_cell": {"25 °C": [-25.4, -40.4, -30.9, -41.7, -22.3], "200 °C": [-21.0, -30.3, -24.5, -31.2, -18.9], "400 °C": [-18.7, -25.2, -21.2, -25.8, -17.1]}}, "by_cell": {"cell 1": {"search": "The potential tried 71 windows and relaxed 14 hops among 25 sites, in 14,954 force calls. The path repeats after 11.0 Å. DFT was run at 1 of its 5 tops, and at 0 of rival paths.", "highest_top": {"energy_above_the_free_gas_eV": {"r²SCAN+rVV10": 0.6, "rev-vdW-DF2": 0.67, "PBE0-D3(BJ)": 0.49, "r²SCAN": 0.7}, "r²SCAN+rVV10": {"it_is": "a converged saddle", "zero-point_energy_above_the_free_gas's_eV": 0.15, "gas's_wavenumbers_per_cm": [420, 510, 640, 900, 4370], "gas's_bonds_Å": [0.742], "nearest_contacts_Å": "H···H 1.73, H···H 1.82, H···H 2.00, H···H 2.12, H···H 2.29, H···N 2.36", "gas's_Bader_charge": -0.01, "from_its_centre_to_the_untouched_film's_nearest_atom_Å": 1.52, "film's_largest_move_Å": "H 0.30", "film's_strain_energy_eV": 0.13, "film's_bonds_changed": "none", "gas's_atoms_from_its_centre_Å": "H 0.05 0.36 0.06; H -0.05 -0.36 -0.06", "film's_atoms_within_4_Å_of_that_centre": "H 0.54 0.00 -1.64; H -1.08 0.61 1.46; H -0.71 -1.50 1.45; H 1.77 0.40 1.31; H -1.36 0.60 -1.72; N 1.39 -0.46 -1.93; N 1.25 0.27 2.18; Si 0.24 -1.06 2.49; Si -2.48 0.23 1.28; N -2.72 -1.00 -0.06; Si 2.60 -1.06 -0.90; Si -2.59 -0.21 -1.61; N 2.10 -2.47 -0.06; N 3.28 0.16 0.08; H -2.06 2.58 -1.31; H -0.43 3.43 0.93; N -3.21 1.70 0.69; H 2.65 2.54 -0.82; N 1.30 -2.41 2.73; Si 1.41 -1.28 -3.41; Si 1.34 1.43 3.42"}}, "barrier_to_diffusion_eV": {"r²SCAN+rVV10": 0.67, "rev-vdW-DF2": 0.72, "PBE0-D3(BJ)": 0.62, "r²SCAN": 0.67}, "the_step_across_that_top_in_r²SCAN+rVV10": {"gas's_move_Å": 4.4, "film's_largest_move_Å": 0.1, "smallest_ring_found_that_the_gas_passes_through": "Si₈N₈", "larger_ring_found_around_the_gas_at_the_top": "Si₁₀N₁₀", "top_above_the_minima_on_its_two_sides,_at_the_relaxations'_settings_eV": [0.52, 0.65]}}, "cell 2": {"search": "The potential tried 71 windows and relaxed 17 hops among 28 sites, in 19,964 force calls. The path repeats after 15.5 Å. DFT was run at 1 of its 6 tops, and at 1 of rival paths.", "highest_top": {"energy_above_the_free_gas_eV": {"r²SCAN+rVV10": 1.48, "rev-vdW-DF2": 1.47, "PBE0-D3(BJ)": 1.39, "r²SCAN": 1.59}, "r²SCAN+rVV10": {"it_is": "a converged saddle", "zero-point_energy_above_the_free_gas's_eV": 0.17, "gas's_wavenumbers_per_cm": [410, 490, 750, 1040, 4540], "gas's_bonds_Å": [0.731], "nearest_contacts_Å": "H···H 1.76, H···H 1.97, H···H 2.09, H···N 2.26, H···N 2.32, H···N 2.40", "gas's_Bader_charge": -0.01, "from_its_centre_to_the_untouched_film's_nearest_atom_Å": 1.72, "film's_largest_move_Å": "H 0.50", "film's_strain_energy_eV": 0.45, "film's_bonds_changed": "none", "gas's_atoms_from_its_centre_Å": "H -0.30 -0.16 0.14; H 0.30 0.16 -0.14", "film's_atoms_within_4_Å_of_that_centre": "H -0.82 0.04 -1.53; H 1.06 -1.16 -1.40; H 1.43 0.75 1.52; N 0.45 -1.91 -1.08; N 0.59 0.65 2.12; N -1.07 2.14 -0.15; N -0.55 0.60 -2.33; Si -0.31 2.00 1.46; Si 1.00 -2.53 0.46; Si -0.44 2.23 -1.86; N 0.12 -2.22 1.95; N 2.53 1.63 0.23; Si 0.86 -0.88 2.89; H 2.94 1.06 -0.52; N 2.63 -1.88 0.51; Si -0.52 -2.67 -2.27; Si 1.74 3.08 -0.22; N 1.17 2.90 -1.80; H -1.39 2.29 2.44; N 0.81 3.36 1.26; H 1.80 0.87 -3.24; Si -1.01 -0.14 -3.79"}}, "barrier_to_diffusion_eV": {"r²SCAN+rVV10": 1.53, "rev-vdW-DF2": 1.47, "PBE0-D3(BJ)": 1.49, "r²SCAN": 1.53}, "the_step_across_that_top_in_r²SCAN+rVV10": {"gas's_move_Å": 5.3, "film's_largest_move_Å": 0.1, "smallest_ring_found_that_the_gas_passes_through": "Si₆N₆", "top_above_the_minima_on_its_two_sides,_at_the_relaxations'_settings_eV": [1.52, 1.38]}}, "cell 3": {"search": "The potential tried 71 windows and relaxed 18 hops among 23 sites, in 18,097 force calls. The path repeats after 11.1 Å. DFT was run at 2 of its 4 tops, and at 4 of rival paths.", "highest_top": {"energy_above_the_free_gas_eV": {"r²SCAN+rVV10": 0.92, "rev-vdW-DF2": 0.94, "PBE0-D3(BJ)": 0.79, "r²SCAN": 1.02}, "r²SCAN+rVV10": {"it_is": "a converged saddle", "zero-point_energy_above_the_free_gas's_eV": 0.16, "gas's_wavenumbers_per_cm": [490, 620, 650, 840, 4340], "gas's_bonds_Å": [0.743], "nearest_contacts_Å": "H···N 1.91, H···H 2.03, H···H 2.06, H···H 2.09, H···N 2.12, H···N 2.31", "gas's_Bader_charge": -0.04, "from_its_centre_to_the_untouched_film's_nearest_atom_Å": 1.86, "film's_largest_move_Å": "H 0.41", "film's_strain_energy_eV": 0.26, "film's_bonds_changed": "none", "gas's_atoms_from_its_centre_Å": "H -0.24 -0.10 -0.26; H 0.24 0.10 0.26", "film's_atoms_within_4_Å_of_that_centre": "H -1.18 0.00 1.70; N 1.75 0.86 1.14; H -0.11 -1.96 -1.12; H -1.24 1.87 0.58; H 2.11 -0.10 1.17; N -0.37 -1.40 -1.93; N -2.51 -0.06 -0.67; Si 1.03 -0.41 -2.42; Si -2.49 -0.21 1.05; N -1.60 2.31 -0.26; N 1.95 1.04 -1.82; Si 2.29 1.75 -0.26; Si -2.11 -1.07 -2.00; H -0.68 -1.45 2.72; H 1.25 -2.55 1.69; Si 1.47 1.61 2.68; Si -2.87 1.55 -1.16; N 0.43 2.86 2.11; H -0.21 -3.54 0.89; N 2.34 -1.60 -2.34; N -2.88 -1.86 1.39; N 1.80 -2.19 2.47; N 0.23 0.46 -3.78; H -1.58 1.63 3.07; N 1.84 3.48 -0.19"}}, "barrier_to_diffusion_eV": {"r²SCAN+rVV10": 0.9, "rev-vdW-DF2": 0.9, "PBE0-D3(BJ)": 0.84, "r²SCAN": 0.9}, "the_step_across_that_top_in_r²SCAN+rVV10": {"gas's_move_Å": 6.2, "film's_largest_move_Å": 0.2, "smallest_ring_found_that_the_gas_passes_through": "Si₆N₆", "larger_ring_found_around_the_gas_at_the_top": "Si₈N₈", "top_above_the_minima_on_its_two_sides,_at_the_relaxations'_settings_eV": [0.56, 0.88]}}, "cell 4": {"search": "The potential tried 71 windows and relaxed 23 hops among 29 sites, in 18,857 force calls. The path repeats after 15.7 Å. DFT was run at 1 of its 8 tops, and at 0 of rival paths.", "highest_top": {"energy_above_the_free_gas_eV": {"r²SCAN+rVV10": 1.55, "rev-vdW-DF2": 1.58, "PBE0-D3(BJ)": 1.41, "r²SCAN": 1.65}, "r²SCAN+rVV10": {"it_is": "a converged saddle", "zero-point_energy_above_the_free_gas's_eV": 0.17, "gas's_wavenumbers_per_cm": [420, 610, 640, 1080, 4460], "gas's_bonds_Å": [0.735], "nearest_contacts_Å": "H···H 1.65, H···N 2.20, H···N 2.20, H···N 2.30, H···H 2.40, H···Si 2.42", "gas's_Bader_charge": -0.03, "from_its_centre_to_the_untouched_film's_nearest_atom_Å": 1.23, "film's_largest_move_Å": "H 0.62", "film's_strain_energy_eV": 0.49, "film's_bonds_changed": "none", "gas's_atoms_from_its_centre_Å": "H -0.14 -0.30 -0.16; H 0.14 0.30 0.16", "film's_atoms_within_4_Å_of_that_centre": "H 1.57 -0.19 0.83; N -2.25 0.31 0.01; N -0.49 -0.21 -2.33; Si -1.70 0.59 1.71; Si 2.38 -0.97 -0.09; N -0.21 1.53 2.07; Si -1.85 0.66 -1.70; H -0.59 -1.23 -2.32; H 1.49 2.07 -1.10; Si 1.15 0.30 -2.68; N -1.41 -0.94 2.43; N 2.36 -0.74 -1.84; N 1.28 1.95 -2.09; H -0.84 3.06 -0.49; N -1.48 2.37 -1.86; N 2.14 -2.61 0.27; Si 1.16 1.07 3.19; N -0.18 3.62 0.08; Si -0.32 3.27 1.72; Si -3.68 -0.66 0.02; Si -0.16 -1.72 3.34; N 0.60 -3.00 2.41; N 2.85 1.07 2.54; N 3.93 -0.46 0.47"}}, "barrier_to_diffusion_eV": {"r²SCAN+rVV10": 1.71, "rev-vdW-DF2": 1.76, "PBE0-D3(BJ)": 1.6, "r²SCAN": 1.72}, "the_step_across_that_top_in_r²SCAN+rVV10": {"gas's_move_Å": 3.8, "film's_largest_move_Å": 0.3, "smallest_ring_found_that_the_gas_passes_through": "Si₆N₆", "top_above_the_minima_on_its_two_sides,_at_the_relaxations'_settings_eV": [1.62, 0.59]}}, "cell 5": {"search": "The potential tried 71 windows and relaxed 16 hops among 29 sites, in 16,218 force calls. The path repeats after 11.3 Å. DFT was run at 1 of its 4 tops, and at 1 of rival paths.", "highest_top": {"energy_above_the_free_gas_eV": {"r²SCAN+rVV10": 0.45, "rev-vdW-DF2": 0.54, "PBE0-D3(BJ)": 0.34, "r²SCAN": 0.54}, "r²SCAN+rVV10": {"it_is": "a converged saddle", "zero-point_energy_above_the_free_gas's_eV": 0.12, "gas's_wavenumbers_per_cm": [340, 400, 420, 770, 4420], "gas's_bonds_Å": [0.74], "nearest_contacts_Å": "H···H 1.94, H···H 1.94, H···H 2.08, H···H 2.13, H···N 2.33, H···N 2.57", "gas's_Bader_charge": -0.01, "from_its_centre_to_the_untouched_film's_nearest_atom_Å": 1.68, "film's_largest_move_Å": "H 0.28", "film's_strain_energy_eV": 0.11, "film's_bonds_changed": "none", "gas's_atoms_from_its_centre_Å": "H -0.07 0.05 -0.36; H 0.07 -0.05 0.36", "film's_atoms_within_4_Å_of_that_centre": "H 1.39 -1.30 -0.30; H -1.80 0.88 -0.06; H 1.31 1.62 0.59; H -1.01 -1.47 -1.52; N 1.95 -1.41 0.55; H 0.48 2.52 -0.96; N 2.14 1.37 1.13; N -0.25 -1.84 -2.09; N -0.14 2.85 -0.20; Si -1.68 2.26 -0.55; Si 2.98 -0.07 0.78; H 2.61 2.10 -1.23; H 1.42 1.58 -2.88; H -2.80 -2.28 0.54; N -1.97 2.18 -2.28; H -3.27 0.62 1.77; Si 1.95 -3.05 1.05; Si 0.21 -3.48 -1.54; H 0.34 2.84 2.56; Si -0.22 -1.20 -3.78"}}, "barrier_to_diffusion_eV": {"r²SCAN+rVV10": 0.61, "rev-vdW-DF2": 0.71, "PBE0-D3(BJ)": 0.53, "r²SCAN": 0.6}, "the_step_across_that_top_in_r²SCAN+rVV10": {"gas's_move_Å": 5.0, "film's_largest_move_Å": 0.2, "smallest_ring_found_that_the_gas_passes_through": "Si₉N₉", "larger_ring_found_around_the_gas_at_the_top": "Si₁₀N₁₀", "top_above_the_minima_on_its_two_sides,_at_the_relaxations'_settings_eV": [0.61, 0.38]}}}, "run_times": ["r²SCAN+rVV10 relaxation and vibrations of the free gas, in VASP (2 atoms): 198 s on 16 vCPUs (AMD EPYC).", "single points in r²SCAN+rVV10, then rev-vdW-DF2, then r²SCAN, then PBE0-D3(BJ), in VASP, 16 runs (2 to 134 atoms): 162 to 2,034 s each on 16 vCPUs (AMD EPYC, Intel Xeon).", "r²SCAN+rVV10 relaxation of the film alone, in VASP, 6 runs (132 atoms): 137 to 334 s each on 16 vCPUs (AMD EPYC, Intel Xeon).", "the search for sites and paths with the learned potential PET-MAD-S 1.6, 5 runs (134 atoms): 3,020 to 4,289 s each on 16 vCPUs (AMD EPYC, Intel Xeon).", "r²SCAN+rVV10 relaxation of the gas at a site, in VASP, 20 runs (134 atoms): 138 to 625 s each on 16 vCPUs (AMD EPYC, Intel Xeon).", "r²SCAN+rVV10 search for the saddle at a top, in VASP, 12 runs (134 atoms): 288 to 1,250 s each on 16 vCPUs (AMD EPYC, Intel Xeon).", "r²SCAN+rVV10 relaxations from both sides of the highest top, in VASP, 5 runs (134 atoms): 895 to 1,809 s each on 16 vCPUs (AMD EPYC).", "single points in r²SCAN+rVV10, in VASP, 10 runs (132 atoms): 191 to 412 s each on 16 vCPUs (AMD EPYC, Intel Xeon).", "r²SCAN+rVV10 vibrations of the gas in the held film, in VASP, 10 runs (134 atoms): 505 to 860 s each on 16 vCPUs (AMD EPYC, Intel Xeon)."]}